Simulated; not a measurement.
{"subject": "Diffusion of one Ti adatom at a B step (with a triangular microfacet) of Ru(0001)", "series": ["Adatoms at a B step (with a triangular microfacet) of Ru(0001), in which the adatom changes", "Ti adatoms at a B step (with a triangular microfacet) of metals' close-packed faces, in which the substrate's metal changes"], "substrate": "The cell has Ru₁₀₈ and one adatom, in 8.07 × 19.12 Å at 90°, and is 24.6 Å high. It was cut from the hcp crystal (a = 2.691 Å in PBEsol, and r²SCAN+rVV10's c/a of 1.577), with close-packed rows along x, and its lowest 54 atoms are held. The slab is the vicinal (1 0 -1 8) face, whose straight steps have no kinks and lie only four or five rows apart. The clean slab was relaxed in each semilocal method, also from one random shake, which found nothing lower by over 0.02 eV. No other reconstruction was tried, whatever the real face does.", "method": {"PBEsol": "Plane-wave PAW in the DFT code, with a cutoff of 420 eV (the middle of a smooth one), 4 × 2 k-points shifted off Γ, Gaussian smearing of 0.15 eV extrapolated to zero, and a dipole correction. Sites and saddles were run without spin, unless a test of each found a lower magnetic state. Each site and saddle is converged to 0.03 eV/Å on DFT's own forces, and each saddle's DFT curvature along its path is negative or nearly zero, unless a doubt says otherwise. Forces had an SCF tolerance of 1e-6 eV an atom, which is looser than the default. Each energy had the default, and the program's search for lower electronic states. In a magnetic slab that search keeps the order of the slab's moments.", "r²SCAN+rVV10": "Converged in the same way at its own lattice constant (+0.2%), with a cutoff of 450 eV. Its points began at PBEsol's, and it had no search of its own for other sites or paths.", "RPBE": "Converged in the same way at its own lattice constant (+1.6%), with a cutoff of 420 eV. Its points began at PBEsol's, and it had no search of its own for other sites or paths.", "search": "The learned potential PET-MAD-S v1.6.0 and then PET-OMAD-S v1.0.0, corrected to this case's 35 PBEsol points, proposed the structures. From 17 unlike places it found 6 sites and traced 4 paths between sites, and 1 exchange with one surface atom, of which DFT followed the lowest if it came within about 0.6 eV of the hops. Every energy here is DFT's, but which sites a saddle joins, and the stability of each point in other directions, rest on that corrected potential.", "left_out": "The energies have no zero-point or thermal part, and no spin–orbit coupling. The cell is neutral, and the surface has no defects but those named."}, "known_errors": ["Against 5 measured barriers along steps, r²SCAN+rVV10's median error is 35% (0.27 eV), and against 10 measured Ehrlich–Schwoebel barriers it is 0.15 eV (120% of their mean size), with 0.68 eV the worst. PBEsol's are 39% and 136%, and RPBE's 30% and 98%. Always guessing the median measured value would err by 18% and 0.05 eV (44%), so both miss our marks. It was noticed afterwards that one measured descent probably counts from a trap at the step's brink. Counted so, r²SCAN+rVV10's median error falls to 0.10 eV (85%), which still misses. Real steps have kinks, at which descent can be easier. On flat faces, mostly of metals, r²SCAN+rVV10's barriers have a median error of 26% against 87 measurements, which misses our mark of 20%.", "Against 26 measured adsorption energies of metal atoms, nearly all on metals, r²SCAN+rVV10's median error is 26% (0.53 eV; always guessing the measured median gives 15%), and it binds too strongly in 21. That misses our mark of 10%.", "A harder search from other starts, begun on another potential, was made for 7 random cases of this sort (1 slower one had not ended, and may do worse). It changed none of 27 barriers by over 0.03 eV, and 1 more had a value in only one of the searches. Rearranged structures are only met by chance, and it met one over 0.1 eV below the usual search's lowest in none of those cases.", "In 4 random cases at steps, one more layer with a finer k-mesh and more vacuum changed barriers by a mean of 0.02 eV (4% of their mean size) and at most 0.05 eV, and adsorption energies by a mean of 0.01 eV (1% or less of their mean size) and at most 0.01 eV. It changed one case's Ehrlich–Schwoebel barriers by more, from +0.09 to -0.06 eV by a hop, and from -0.07 to -0.16 by exchange. Wider terraces weren't tried. "], "meanings": "An adsorption energy is from the clean slab and the free atom, and is negative where the atom binds. The terrace's hop runs along the step, between the first and second rows behind the edge's own. A barrier for descending counts from the lowest site at the brink, or from the terrace's if the brink has none. An Ehrlich–Schwoebel barrier is the descent's saddle less that of the terrace's hop. In an exchange the adatom takes the place of an atom of the edge, and pushes it out to the step's foot. Exchange on the terrace and along the foot isn't covered, though on some (100) faces it is the terrace's easier move.", "doubts": ["Some of these results are doubtful; see the notes after them."], "energies_eV": {"barrier for hopping on the terrace": {"PBEsol": 0.383, "r²SCAN+rVV10": 0.386, "RPBE": 0.354}, "barrier for hopping along the step's foot": {"PBEsol": 0.205, "r²SCAN+rVV10": 0.223, "RPBE": 0.202}, "barrier for descending by a hop": {"PBEsol": 0.839, "r²SCAN+rVV10": 0.858, "RPBE": 0.751}, "barrier for descending by exchange": {"PBEsol": 0.676, "r²SCAN+rVV10": 0.596, "RPBE": 0.565}, "adsorption energy at the step's foot": {"PBEsol": -7.105, "r²SCAN+rVV10": -6.206, "RPBE": -5.885}}, "agreement_between_methods": ["The barrier for hopping along the step's foot spans 0.021 eV among these 3 methods, or 10% of their mean size.", "The adsorption energy at the step's foot spans 1.220 eV among these 3 methods, or 19% of their mean size.", "Of descent by a hop and descent by exchange, descent by exchange is lower in PBEsol, r²SCAN+rVV10 and RPBE.", "They agree on the sign of each energy that more than one of them gives."], "rates_per_second": {"about": "At 25, 100, 250 and 400 °C, for crossing one copy of that saddle from the site that its barrier counts from, by transition-state theory with no tunnelling or recrossing. Every method takes PBEsol's prefactors, which treat the adatom alone, on a held slab, as a quantum harmonic oscillator. The prefactors haven't been checked against measurements, and an error of 0.1 eV in a barrier changes a rate 49-fold at 25 °C and 5.6-fold at 400 °C.", "hopping on the terrace": {"prefactor": "4.0e12, 4.0e12, 3.9e12, 3.9e12 (from vibrations of 3.4, 3.4 and 8.9 THz at the site, and 3.0 and 8.6 THz across the saddle)", "PBEsol": "1.3e6, 2.7e7, 8.0e8, 5.3e9", "r²SCAN+rVV10": "1.2e6, 2.4e7, 7.5e8, 5.1e9", "RPBE": "4.1e6, 6.6e7, 1.5e9, 8.8e9", "fastest_over_slowest": "3.5, 2.7, 2, 1.7"}, "hopping along the step's foot": {"prefactor": "2.4e12, 2.4e12, 2.4e12, 2.4e12 (from vibrations of 2.8, 4.2 and 7.8 THz at the site, and 5.3 and 7.1 THz across the saddle)", "PBEsol": "8.3e8, 4.1e9, 2.6e10, 7.1e10", "r²SCAN+rVV10": "4.1e8, 2.4e9, 1.7e10, 5.2e10", "RPBE": "9.4e8, 4.5e9, 2.7e10, 7.4e10", "fastest_over_slowest": "2.3, 1.9, 1.6, 1.4"}, "descending by a hop": {"prefactor": "3.4e12, 3.3e12, 3.3e12, 3.3e12 (from vibrations of 3.2, 3.6 and 8.9 THz at the site, and 3.5 and 8.6 THz across the saddle)", "PBEsol": "2.2e-2, 1.6e1, 2.8e4, 1.7e6", "r²SCAN+rVV10": "1.1e-2, 8.6e0, 1.8e4, 1.3e6", "RPBE": "6.8e-1, 2.4e2, 1.9e5, 7.9e6", "fastest_over_slowest": "64, 28, 11, 6.3"}, "descending by exchange": {"prefactor": "4.0e12, 4.0e12, 3.9e12, 3.9e12 (assumed to be that for hopping on the terrace, so these rates may be tenfold off or more)", "PBEsol": "1.5e1, 2.9e3, 1.2e6, 3.4e7", "r²SCAN+rVV10": "3.4e2, 3.5e4, 7.1e6, 1.4e8", "RPBE": "1.1e3, 9.3e4, 1.4e7, 2.3e8", "fastest_over_slowest": "75, 32, 12, 6.8"}}, "sites_and_saddles_in_PBEsol": {"terrace site": {"nearest_neighbours_A": "2 Ru at 2.35, 1 Ru at 2.40", "distance_beyond_the_edge's_row_A": -3.8, "height_over_the_edge's_row_A": 1.79, "most_displaced_atom_of_the_slab": "Ru, by 0.09 Å", "adatom's_Bader_charge_e": 1.02, "adatom's_Hirshfeld_moment_muB": 0.0, "change_in_the_work_function_eV": -0.51, "atoms_around_the_adatom_A": "Ti 0.00 0.00 0.00; Ru 1.40 -0.40 -1.84; Ru -1.40 -0.40 -1.84; Ru 0.00 2.01 -1.31; Ru 0.00 -2.62 -2.38; Ru 2.70 1.94 -1.36; Ru -2.70 1.94 -1.36; Ru 0.00 0.87 -3.71"}, "saddle on the terrace": {"energy_over_the_terrace_site_eV": 0.383, "nearest_neighbours_A": "1 Ru at 2.27, 1 Ru at 2.42, 1 Ru at 2.43", "distance_beyond_the_edge's_row_A": -3.17, "height_over_the_edge's_row_A": 1.81, "most_displaced_atom_of_the_slab": "Ru, by 0.08 Å", "adatom's_Bader_charge_e": 1.02, "adatom's_Hirshfeld_moment_muB": 0.0, "change_in_the_work_function_eV": -0.52, "adatom's_rough_share_of_the_motion_along_the_path": 0.93, "atoms_around_the_adatom_A": "Ti 0.00 0.00 0.00; Ru -0.01 -1.04 -2.01; Ru 1.37 1.36 -1.47; Ru -1.38 1.36 -1.47; Ru 2.69 -0.97 -2.02; Ru -2.70 -0.97 -2.02; Ru -0.01 3.51 -1.05; Ru 1.34 0.27 -3.87; Ru -1.35 0.27 -3.87"}, "site at the brink": {"energy_over_the_terrace_site_eV": 0.19, "nearest_neighbours_A": "1 Ru at 2.34, 2 Ru at 2.36", "distance_beyond_the_edge's_row_A": -1.46, "height_over_the_edge's_row_A": 1.78, "most_displaced_atom_of_the_slab": "Ru, by 0.10 Å", "adatom's_Bader_charge_e": 1.0, "adatom's_Hirshfeld_moment_muB": 0.0, "change_in_the_work_function_eV": -0.52, "atoms_around_the_adatom_A": "Ti 0.00 0.00 0.00; Ru 0.00 1.89 -1.38; Ru 1.41 -0.41 -1.84; Ru -1.41 -0.41 -1.84; Ru 2.71 1.81 -1.39; Ru -2.71 1.81 -1.39; Ru 0.00 -2.65 -2.37; Ru 0.00 0.86 -3.69"}, "saddle of the descent by a hop": {"energy_over_the_terrace_site_eV": 1.029, "nearest_neighbours_A": "2 Ru at 2.20", "distance_beyond_the_edge's_row_A": 0.5, "height_over_the_edge's_row_A": 1.67, "most_displaced_atom_of_the_slab": "Ru, by 0.10 Å", "adatom's_Bader_charge_e": 0.9, "adatom's_Hirshfeld_moment_muB": 0.0, "change_in_the_work_function_eV": -0.58, "adatom's_rough_share_of_the_motion_along_the_path": 0.98, "atoms_around_the_adatom_A": "Ti 0.00 0.00 0.00; Ru 1.42 -0.12 -1.68; Ru -1.42 -0.12 -1.68; Ru 0.00 -2.30 -2.18; Ru 0.00 1.25 -3.48; Ru 2.71 -2.32 -2.22; Ru -2.71 -2.32 -2.22"}, "saddle of the descent by exchange": {"energy_over_the_terrace_site_eV": 0.866, "nearest_neighbours_A": "1 Ru at 2.13, 1 Ru at 2.45, 1 Ru at 2.46", "distance_beyond_the_edge's_row_A": -0.69, "height_over_the_edge's_row_A": 1.25, "most_displaced_atom_of_the_slab": "Ru, by 1.09 Å, with its neighbours 1 Ti at 2.13 Å", "adatom's_Bader_charge_e": 1.04, "adatom's_Hirshfeld_moment_muB": 0.0, "change_in_the_work_function_eV": -0.38, "adatom's_rough_share_of_the_motion_along_the_path": 0.39, "atoms_around_the_adatom_A": "Ti 0.00 0.00 0.00; Ru 0.00 2.00 -0.75; Ru -1.42 -1.29 -1.53; Ru 1.42 -1.29 -1.53; Ru -2.67 0.99 -1.04; Ru 2.67 0.99 -1.04; Ru 0.00 0.03 -3.32; Ru -1.36 2.32 -2.86; Ru 1.36 2.32 -2.86; Ru 0.00 -3.49 -2.05"}, "site at the step's foot": {"nearest_neighbours_A": "1 Ru at 2.39, 2 Ru at 2.48, 2 Ru at 2.73", "distance_beyond_the_edge's_row_A": 2.37, "height_over_the_edge's_row_A": -0.17, "most_displaced_atom_of_the_slab": "Ru, by 0.07 Å", "adatom's_Bader_charge_e": 1.1, "adatom's_Hirshfeld_moment_muB": 0.0, "change_in_the_work_function_eV": -0.23, "atoms_around_the_adatom_A": "Ti 0.00 0.00 0.00; Ru 0.00 -1.04 -2.15; Ru -1.38 1.27 -1.63; Ru 1.38 1.27 -1.63; Ru -1.36 -2.34 -0.32; Ru 1.36 -2.34 -0.32; Ru -2.70 -0.99 -2.07; Ru 2.70 -0.99 -2.07; Ru 0.00 3.56 -1.17; Ru 0.00 0.97 -3.85"}, "saddle along the step's foot": {"energy_over_the_terrace_site_eV": -0.37, "nearest_neighbours_A": "1 Ru at 2.27, 1 Ru at 2.30", "distance_beyond_the_edge's_row_A": 2.23, "height_over_the_edge's_row_A": -0.01, "most_displaced_atom_of_the_slab": "Ru, by 0.09 Å", "adatom's_Bader_charge_e": 1.1, "adatom's_Hirshfeld_moment_muB": 0.0, "change_in_the_work_function_eV": -0.28, "adatom's_rough_share_of_the_motion_along_the_path": 0.97, "atoms_around_the_adatom_A": "Ti 0.00 0.00 0.00; Ru 0.00 -2.23 -0.42; Ru 0.00 1.46 -1.77; Ru -1.36 -0.84 -2.22; Ru 1.36 -0.84 -2.22; Ru -2.70 -2.18 -0.46; Ru 2.70 -2.18 -0.46; Ru -2.70 1.42 -1.78; Ru 2.70 1.42 -1.78; Ru -1.34 3.73 -1.30; Ru 1.35 3.73 -1.30; Ru 0.00 -3.15 -2.78"}}, "clean_surface": {"work_function_eV": {"PBEsol": 4.85, "r²SCAN+rVV10": 4.81, "RPBE": 4.54}, "largest_Hirshfeld_moment_of_an_atom_muB": {"PBEsol": 0.0, "r²SCAN+rVV10": 0.88, "RPBE": 0.0}}, "free_atom": {"moment_muB": {"PBEsol": 4.0, "r²SCAN+rVV10": 4.0, "RPBE": 3.7}, "note": "Each is that method's lowest state, while the real atom has 2 unpaired electrons (by ASE's table)."}, "notes_on_the_results": {"doubts": ["For the terrace site, saddle on the terrace and saddle of the descent by exchange, the program warned in r²SCAN+rVV10 that it couldn't confirm the electronic state as the lowest.", "The clean slab is magnetic in r²SCAN+rVV10 (up to 0.88 μB on an atom), but not in PBEsol and RPBE. That magnetism may be an error of the functional, which its values then carry."]}, "run_times": ["r²SCAN+rVV10 relaxation of a bulk metal in the DFT code (2 atoms): 12 s on 8 vCPUs (AMD EPYC).", "r²SCAN+rVV10 relaxation of a clean slab (108 atoms): 201 s on one H100.", "PBEsol relaxation of a bulk metal in the DFT code (2 atoms): 8 s on 8 vCPUs (AMD EPYC).", "PBEsol relaxation of a clean slab, 2 runs (108 atoms): 13 to 35 s each on one H100.", "search for sites and paths on the learned potential PET-MAD-S v1.6.0 (109 atoms): 364 s on 8 vCPUs (Intel Xeon).", "PBEsol single points that steer the search in the DFT code, 7 runs (109 atoms): 18 to 29 s each on one H100.", "search for sites and paths on the learned potential PET-OMAD-S v1.0.0, corrected to the DFT points so far, 3 runs (109 atoms): 164 to 485 s each on 8 vCPUs (AMD EPYC, Intel Xeon).", "PBEsol points that settle a minimum, and its search for lower states, in the DFT code, 3 runs (109 atoms): 34 to 43 s each on one H100.", "PBEsol points that settle a saddle, and its search for lower states, in the DFT code, 4 runs (109 atoms): 42 to 68 s each on one H100.", "PBEsol single point of a clean slab, with the search for lower states, in the DFT code (108 atoms): 27 s on one H100.", "PBEsol states of a free atom in the DFT code (1 atoms): 24 s on 8 vCPUs (AMD EPYC).", "PBEsol single points for the adatom's vibrations in the DFT code, 6 runs (109 atoms): 25 to 37 s each on one H100.", "r²SCAN+rVV10 single point of a clean slab, with the search for lower states, in the DFT code (108 atoms): 150 s on one H100.", "r²SCAN+rVV10 states of a free atom in the DFT code (1 atoms): 146 s on 8 vCPUs (AMD EPYC).", "r²SCAN+rVV10 points that settle a minimum, and its search for lower states, in the DFT code, 3 runs (109 atoms): 283 to 338 s each on one H100.", "r²SCAN+rVV10 points that settle a saddle, and its search for lower states, in the DFT code, 4 runs (109 atoms): 148 to 319 s each on one H100.", "RPBE relaxation of a bulk metal in the DFT code (2 atoms): 8 s on 8 vCPUs (AMD EPYC).", "RPBE relaxation of a clean slab, 2 runs (108 atoms): 15 to 30 s each on one H100.", "RPBE single point of a clean slab, with the search for lower states, in the DFT code (108 atoms): 28 s on one H100.", "RPBE states of a free atom in the DFT code (1 atoms): 65 s on 8 vCPUs (AMD EPYC).", "RPBE points that settle a minimum, and its search for lower states, in the DFT code, 3 runs (109 atoms): 37 to 43 s each on one H100.", "RPBE points that settle a saddle, and its search for lower states, in the DFT code, 4 runs (109 atoms): 42 to 52 s each on one H100."]}